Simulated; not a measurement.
{"formula": "C13H18O6", "space_group": "C2", "property": "relaxed structure and formation energy", "method": {"name": "r²SCAN+rVV10", "program": "dft", "known_error": "On molecular and organic crystals with hydrogen in our tests, none with a Hubbard U, it put 14 formation energies 0.1 eV per atom below their measured enthalpies, and made volumes 5% too small, on average. Its competing phases and elements may have used any of our builds. Put on one zero, their energies agreed within 0.13 meV per atom in nine of ten, but about one magnetic run in fifty ended in another state."}, "notes": ["The hull is built from a list of measured and predicted phases of these elements, in the same method. Most of those were relaxed by a learned potential and then loosely by DFT, which in a few left the potential's cell as it was.", "The formation energy leaves out zero-point energy, which matters with so much hydrogen.", "The cohesive energy is relative to free atoms, and not to free molecules.", "An organic compound can lie far above the hull and still keep, since its bonds change only over high barriers.", "The groups are judged by their atoms' distances, and leave out bonds to metals.", "A label such as C1 counts that element's sites, in the structure's order.", "The formation energy is relative to graphite, H₂ molecules and O₂ molecules.", "Our list of phases has no other structure of this formula, so none was compared.", "In a crystal of molecules, the gap in r²SCAN+rVV10 was typically 35 to 45% narrower than by G₀W₀ in our tests."], "values": {"formation_energy_eV_per_atom": -0.348, "energy_above_hull_meV_per_atom": 223, "cohesive_energy_eV_per_atom": 4.66, "band_gap_eV": 3.73, "gap_is_direct": false, "least_direct_gap_eV": 3.74, "density_g_per_cm3": 1.43, "volume_Å3_per_atom": 8.5, "magnetic_order": "none", "covalent_groups_of_non_metals_per_formula_unit": {"C13H18O6": 1}, "dimensions_of_bonding": 0, "is_polar": true, "nearest_neighbours_Å": {"C–H": 1.08, "C–O": 1.21, "C–C": 1.34}, "neighbours": {"C1": "1 H at 1.08 Å, 1 O at 1.34 Å and 1 C at 1.35 Å (O–C–C 126°)", "C2 and C10": "2 O at 1.21 to 1.35 Å and 1 C at 1.46 to 1.50 Å", "C3, C5 and C7": "3 H at 1.08 to 1.09 Å and 1 O at 1.42 to 1.44 Å", "C4 and C9": "3 C at 1.34 to 1.51 Å", "C6": "1 H at 1.09 Å, 2 O at 1.40 and 1.46 Å and 1 C at 1.49 Å", "C8": "1 H at 1.09 Å and 3 C (1 at 1.50, 1 at 1.51 and 1 at 1.55 Å)", "C11": "1 H at 1.09 Å and 2 C at 1.34 and 1.49 Å (C–C–C 129°)", "C12": "2 H at 1.09 and 1.10 Å (108° apart) and 2 C at 1.50 and 1.55 Å (C–C–C 112°)", "C13": "3 H at 1.09 Å and 1 C at 1.49 Å", "H1, H2, H3, H4, H5, H6, H7, H8, H9, H10, H11, H12, H13, H14, H15, H16, H17 and H18": "1 C at 1.08 to 1.10 Å", "O1, O3, O4 and O6": "2 C at 1.34 to 1.46 Å (112 to 116° apart)", "O2 and O5": "1 C at 1.21 to 1.22 Å"}, "lowest_mixture_of_other_formulas": [{"formula": "H2O", "space_group": "R-3", "share_of_atoms": 0.486, "formation_energy_eV_per_atom": -1.067, "structure_is_from": "the Materials Project"}, {"formula": "C", "share_of_atoms": 0.311}, {"formula": "CH4", "space_group": "I-43m", "share_of_atoms": 0.203, "formation_energy_eV_per_atom": -0.258, "structure_is_from": "the Materials Project"}], "energy_above_that_mixture_meV_per_atom": 223}, "structure": {"cell": {"a": 14.413, "b": 12.285, "c": 7.146, "beta": 96.01}, "sites": [["C", "4c", -0.003, 0, 0.2447], ["C", "4c", 0.0182, 0.803, 0.2675], ["C", "4c", 0.0244, 0.4258, 0.7426], ["C", "4c", 0.0534, 0.9142, 0.2886], ["C", "4c", 0.1094, 0.6878, 0.8135], ["C", "4c", 0.1216, 0.1264, 0.2948], ["C", "4c", 0.1396, 0.2196, 0.015], ["C", "4c", 0.1533, 0.9283, 0.3707], ["C", "4c", 0.1695, 0.0453, 0.4273], ["C", "4c", 0.1801, 0.3923, 0.6903], ["C", "4c", 0.2199, 0.0828, 0.5815], ["C", "4c", 0.2199, 0.8907, 0.2272], ["C", "4c", 0.2293, 0.5202, 0.2617], ["H", "4c", 0.0137, 0.4351, 0.1352], ["H", "4c", 0.0073, 0.493, 0.6461], ["H", "4c", 0.0072, 0.3489, 0.6719], ["H", "4c", 0.0759, 0.9906, 0.8072], ["H", "4c", 0.0651, 0.2372, 0.9951], ["H", "4c", 0.0721, 0.638, 0.9074], ["H", "4c", 0.1041, 0.6515, 0.6734], ["H", "4c", 0.1256, 0.2085, 0.3532], ["H", "4c", 0.1768, 0.2886, 0.0845], ["H", "4c", 0.1543, 0.5351, 0.2584], ["H", "4c", 0.1658, 0.8755, 0.494], ["H", "4c", 0.1634, 0.2056, 0.8774], ["H", "4c", 0.182, 0.6958, 0.869], ["H", "4c", 0.2023, 0.8061, 0.1902], ["H", "4c", 0.2104, 0.9393, 0.0995], ["H", "4c", 0.225, 0.171, 0.5943], ["H", "4c", 0.2415, 0.4329, 0.2732], ["H", "4c", 0.251, 0.0489, 0.8737], ["O", "4c", 0.0218, 0.1049, 0.2617], ["O", "4c", 0.0654, 0.7225, 0.3105], ["O", "4c", 0.0723, 0.7963, 0.8028], ["O", "4c", 0.1222, 0.4295, 0.8113], ["O", "4c", 0.1529, 0.3608, 0.5332], ["O", "4c", 0.1581, 0.1225, 0.121]], "relaxed_in": "r²SCAN+rVV10", "before_relaxation": {"source": "a measured one from the Crystallography Open Database", "space_group": "C2", "cell": {"a": 14.707, "b": 12.515, "c": 7.347, "beta": 96.39}, "sites": [["C", "4c", 0.0045, 0, 0.2508], ["C", "4c", 0.0218, 0.8065, 0.2739], ["C", "4c", 0.0284, 0.4223, 0.7465], ["C", "4c", 0.0576, 0.916, 0.2946], ["C", "4c", 0.1084, 0.6974, 0.8001], ["C", "4c", 0.1271, 0.1236, 0.3049], ["C", "4c", 0.1406, 0.2115, 0.0241], ["C", "4c", 0.1569, 0.9275, 0.3735], ["C", "4c", 0.1727, 0.0424, 0.4327], ["C", "4c", 0.1803, 0.3915, 0.6896], ["C", "4c", 0.2208, 0.0768, 0.5863], ["C", "4c", 0.2208, 0.891, 0.2328], ["C", "4c", 0.2312, 0.5123, 0.2608], ["H", "4c", 0.0063, 0.4279, 0.1506], ["H", "4c", 0.0123, 0.48, 0.6631], ["H", "4c", 0.0149, 0.3554, 0.6852], ["H", "4c", 0.0558, 0.986, 0.7951], ["H", "4c", 0.0758, 0.2107, 0.9891], ["H", "4c", 0.0797, 0.656, 0.8877], ["H", "4c", 0.0989, 0.6633, 0.6824], ["H", "4c", 0.1363, 0.1947, 0.3599], ["H", "4c", 0.1572, 0.2759, 0.0907], ["H", "4c", 0.1663, 0.5218, 0.2583], ["H", "4c", 0.1676, 0.8817, 0.482], ["H", "4c", 0.172, 0.2086, 0.9165], ["H", "4c", 0.1728, 0.7025, 0.8383], ["H", "4c", 0.2038, 0.8194, 0.1915], ["H", "4c", 0.2128, 0.938, 0.1272], ["H", "4c", 0.2249, 0.1506, 0.6], ["H", "4c", 0.2461, 0.4381, 0.2795], ["H", "4c", 0.2497, 0.0355, 0.8535], ["O", "4c", 0.0295, 0.1034, 0.2661], ["O", "4c", 0.0666, 0.7264, 0.3093], ["O", "4c", 0.0689, 0.8033, 0.7877], ["O", "4c", 0.1255, 0.4274, 0.8097], ["O", "4c", 0.1518, 0.3598, 0.5392], ["O", "4c", 0.1657, 0.1213, 0.1373]]}}, "measured": ["Measured at an unlisted temperature: a = 14.707 Å, b = 12.515 Å, c = 7.347 Å and β = 96.39° (Huang et al., RSC Advances, 2013; COD 7238971). The relaxed volume is 6.4% smaller. In the measured cell, the relaxed fractional coordinates put every atom but H within 0.17 Å of its measured place, and every H within 0.37 Å. A measured place of H is often rough, above all where it was found with X-rays, which hardly see H and put it too near the atom that it is bonded to."], "notes_on_the_results": {"notes": ["DFT reaches this structure both by itself and after a learned potential has taken the relaxation's first steps. No distortion of lower symmetry was looked for, except any that an order of spins or orbitals brings, so the crystal may be unstable against one.", "Its volume ends 6% smaller than in the measured structure from which it began. The calculation leaves out thermal and zero-point expansion.", "The strongest bonds, judged by their lengths, form separate C₁₃H₁₈O₆ groups, and the shortest contact between those is H–H at 1.89 Å. Between atoms other than H it is C–O at 2.96 Å.", "No moments survive from a start with parallel spins.", "The band gap is indirect, from Γ to the zone-boundary point k = (1, 0, 0). The least direct gap lies at Γ. Here k is in the reciprocal axes of the conventional cell."]}, "run_times": {"relaxation_and_ground_state": ["The learned potential PET-MAD, first guess at the structure, which DFT may not use (74 atoms): 63 s on 4 vCPUs (AMD EPYC).", "r²SCAN+rVV10 single point, 2 runs (74 atoms, spin-polarised): 22 s (16 k-points) and 33 s (18 k-points) on 16 vCPUs (Intel Xeon).", "r²SCAN+rVV10 relaxation, 4 runs (74 atoms): from 13 s (16 k-points, 2 steps) to 61 s (18 k-points, 13 steps) on 16 vCPUs (Intel Xeon), summing to 2.2 min.", "r²SCAN+rVV10 single point with band energies, 2 runs (74 atoms, 16 k-points): 24 s (bands at 19 k-points) and 76 s (bands at 58 k-points) on 16 vCPUs (Intel Xeon).", "Together these used 80 vCPU-minutes."]}}